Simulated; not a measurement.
{"formula": "C8H6O4", "space_group": "P-1", "property": "refractive index and optical absorption", "method": {"name": "r²SCAN+rVV10 by independent particles, moved to HSE06's gap, without excitons, local fields, phonons or spin–orbit coupling", "program": "dft", "known_error": "In our tests on three crystals of molecules or rare-gas atoms the refractive index was 6 to 9% too high, partly because their relaxed cells are denser than the measured ones."}, "notes": ["Local fields, which are strong in a molecule or a molecular ion, would lower the index most along its bonds, and can halve the birefringence, though they hardly changed a carbonate's.", "The onsets rest on HSE06's gap, which is too narrow in such crystals, and leave out excitons, which lower a real edge and so take back much of that error, or reverse it. In our two tests, that gap lay 0.3 and 0.4 eV above the measured edge of absorption.", "Coordinates of k are in the reciprocal axes of the conventional cell.", "The remaining notes are on the crystal's structure and ground state.", "In a crystal of molecules, the gap in r²SCAN+rVV10 was typically 35 to 45% narrower than by G₀W₀ in our tests."], "caution": "The crystal's structure or ground state is in some doubt; see the notes after the results.", "structure": {"cell": {"a": 6.627, "b": 7.06, "c": 7.977, "alpha": 91.37, "beta": 104.56, "gamma": 113.79}, "sites": [["C", "2i", 0.0639, 0.2785, 0.0817], ["C", "2i", 0.1738, 0.3831, 0.3697], ["C", "2i", 0.1811, 0.1907, 0.3441], ["C", "2i", 0.2427, 0.4936, 0.534], ["C", "2i", 0.2573, 0.0992, 0.4802], ["C", "2i", 0.3212, 0.4037, 0.6745], ["C", "2i", 0.3287, 0.2103, 0.6495], ["C", "2i", 0.4098, 0.1238, 0.8033], ["H", "2i", 0.1096, 0.783, 1.0071], ["H", "2i", 0.1954, 0.3468, 0.014], ["H", "2i", 0.2391, 0.6438, 0.554], ["H", "2i", 0.261, 0.9489, 0.4592], ["H", "2i", 0.3795, 0.4854, 0.8062], ["H", "2i", 0.4522, 0.8827, 0.8828], ["O", "2i", 0.0896, 0.436, 0.2141], ["O", "2i", 0.0986, 0.1147, 0.1703], ["O", "2i", 0.3987, 0.9355, 0.7701], ["O", "2i", 0.4835, 0.2196, 0.954]], "relaxed_in": "r²SCAN+rVV10", "starting_structure": "a measured one from the Crystallography Open Database"}, "values": {"refractive_index_at_long_wavelengths": 1.82, "electronic_permittivity": 3.3, "refractive_index_at_589_nm": 1.89, "refractive_index_at_589_nm_by_polarisation": {"at 27° from a": 1.52, "at 32° from b": 1.9, "at 38° from c": 2.19}, "birefringence_at_long_wavelengths": 0.565, "birefringence_at_589_nm": 0.678, "abbe_number": 13, "onset_of_direct_absorption_at_1_per_μm_eV": 3.69, "onset_above_band_gap_eV": 0.09, "onset_of_direct_absorption_at_10_per_μm_eV": 3.69, "direct_absorption_at_589_nm_per_μm": 0, "efficiency_of_an_ideal_solar_cell_0.5_μm_thick_by_direct_absorption_percent": 0.6}, "ground_state": {"method": "r²SCAN+rVV10", "program": "dft", "energy_above_hull_meV_per_atom": 240, "magnetic_order": "none"}, "notes_on_the_results": {"notes": ["Every transition is moved up by 0.80 eV, which makes the least direct gap 3.69 eV, as in HSE06. The band gap in HSE06 is 3.60 eV, and without phonons nothing is absorbed between the two.", "The transition across r²SCAN+rVV10's least direct gap, at a point near k = (−0.63, 0.23, 0.32), is weak: its Kane energy 2|p|²/m is 0.69 eV, as a mean over polarisations. The first transition at that point whose mean Kane energy is 1 eV or more lies 1.33 eV higher. But absorption is strong just above that gap, so the transition across the least direct gap doesn't describe the edge.", "Some polarisation reaches 1 per μm at 3.69 eV, and at 4.83 eV all of them do, a spread of 1.13 eV. The first polarisation lies at 34° from b and the last at 38° from a, 71° apart. In between, the strongest absorption falls back to 0.01 per μm, at 4.44 eV.", "Up to 11 eV, the mean ε₂, smoothed by 0.1 eV, has 6 peaks, of which the lowest in energy and the most prominent are 3.8 at 3.8 eV, 3.2 at 4.9 eV, 2.9 at 5.4 eV and 2.5 at 6.8 eV.", "The remaining notes are on the crystal's structure and ground state.", "Its volume ends 8% smaller and its cell's a ends 6% shorter than in the measured structure from which it began. The calculation leaves out thermal and zero-point expansion."]}, "run_times": {"this_property": ["HSE06 single point with band energies (36 atoms, 36 k-points, bands at 9 k-points): 25 s on 16 vCPUs (Intel Xeon).", "r²SCAN+rVV10 single point with independent-particle optics (36 atoms, 60 k-points, 145 bands, k·p interpolation between the k-points): 32 s on 16 vCPUs (Intel Xeon).", "r²SCAN+rVV10 single point with independent-particle optics (36 atoms, 60 k-points, 1 k-point for the optics, 50 empty bands): 14 s on 16 vCPUs (AMD EPYC).", "Together these used 19 vCPU-minutes."]}}